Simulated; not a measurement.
{"formula": "Sr3Bi2O", "space_group": "Cmcm", "property": "Bader charges", "method": {"name": "r²SCAN+rVV10, with Bader's analysis of the density", "program": "our DFT code", "known_error": "In our tests on over 100 crystals, our DFT code's and VASP's mean charges of an element differed by 0.01 e in the median, and by about 0.3 e at most, in perchlorates, where our DFT code's match a calculation with all the electrons."}, "notes": ["Sites are numbered by element in the order of the structure's list, and are given only where an element's atoms differ by 0.05 e or more.", "A Bader charge is not an oxidation state: in a salt it's usually smaller, and in an alloy it also counts how the atoms share the space.", "Our own script averages the atoms' charges, and gives any maximum of the density on a bond between two like atoms of a non-metal or metalloid to those atoms.", "Electrons between the atoms, as in an electride, count as an atom's unless the density has a maximum there.", "The values leave out spin–orbit coupling."], "structure": {"cell": {"a": 3.886, "b": 25.667, "c": 7.347}, "sites": [["Sr", "4c", 0, 0.2049, 0.25], ["Sr", "8f", 0, 0.4056, 0.5003], ["Bi", "4c", 0, 0.002, 0.25], ["Bi", "4c", 0, 0.8188, 0.25], ["O", "4c", 0, 0.649, 0.25]], "relaxed_in": "r²SCAN+rVV10", "starting_structure": "a calculated one from the Alexandria database"}, "values": {"mean_charges_e": {"Sr": 1.41, "Bi": -1.36, "O": -1.52}, "charges_of_unlike_sites_e": {"Sr1": 1.48, "Sr2": 1.38, "Bi1": -1.16, "Bi2": -1.56}, "mean_basin_volumes_Å3": {"Sr": 20.7, "Bi": 51.2, "O": 18.9}}, "ground_state": {"method": "r²SCAN+rVV10", "program": "our DFT code", "energy_above_hull_meV_per_atom": 42, "magnetic_order": "none"}, "notes_on_the_results": {"notes": ["The remaining notes are on the crystal's structure and ground state.", "Spin–orbit coupling takes the ground state's density of states at the Fermi level from 0.15 to 0.18 per eV per atom."]}, "run_times": {"this_property": ["Our DFT code, r²SCAN+rVV10 single point with Bader charges (12 atoms, 315 k-points): 18 s on 16 vCPUs (Intel Xeon)."]}}